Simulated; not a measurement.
{"formula": "Zr4CoPdP2", "space_group": "Pm", "property": "magnetic ground state among collinear orders", "method": {"name": "r²SCAN", "program": "dft", "known_error": "On metals of V to Ni other than oxides and halides in our tests, it told rightly whether a magnet has a net moment or is an antiferromagnet in 82 of 96, made strong magnets' net moments 14% too large on average, and gave moments to 13 of 22 that have no magnetic order. Its competing phases and elements may have used any of our builds. Put on one zero, their energies agreed within 0.13 meV per atom in nine of ten, but about one magnetic run in fifty ended in another state."}, "notes": ["The moments are spins alone, and a site's is that within a sphere whose radius is about 0.4 of its atom's shortest bond.", "A label such as Zr2 counts that element's sites, in the structure's order.", "r²SCAN puts the magnetic metals Cr, Fe and Co too low in energy beside many of their compounds, so one that has been made can seem unstable, most of all where that element is among its competing phases.", "Plain r²SCAN's moments in the antiferromagnetic metals that we tested were about right where the measured ones are large, but 1 to 2 μB too high where those are about 2 μB or less. Plain r²SCAN also gives moments, small or large, to many metals that have no magnetic order."], "caution": "Some of these results are doubtful; see the notes after them.", "values": {"magnetic_order": "antiferromagnetic", "kind_of_order_is_decided_in_this_method": true, "net_moment_μB_per_formula_unit": 0.0, "site_moments_μB": {"Zr2": [0.08, -0.08], "Co": [0.97, -0.97]}, "list_of_orders": [{"order": "the ground state's order (spins opposed in all of the Co–Co pairs at 3.70 Å, all at 5.30 Å and none at 7.56 Å)", "energy_meV_per_magnetic_atom": -14.1}, {"order": "spins opposed in all of the Co–Co pairs at 3.70 Å, all at 5.30 Å and half at 7.56 Å", "energy_meV_per_magnetic_atom": -11.9}, {"order": "spins opposed in all of the Co–Co pairs at 3.70 Å, all at 5.30 Å and all at 7.56 Å (0.8 μB on Co)", "energy_meV_per_magnetic_atom": -11.8}, {"order": "spins opposed in all of the Co–Co pairs at 3.70 Å, none at 5.30 Å and all at 7.56 Å (0.7 μB on Co)", "energy_meV_per_magnetic_atom": -4.8}, {"order": "no moments", "energy_meV_per_magnetic_atom": 0}]}, "structure": {"cell": {"a": 5.308, "b": 3.694, "c": 7.586, "beta": 110.06}, "sites": [["Zr", "1a", 0, 0, 0], ["Zr", "1a", 0.4995, 0, 0.4798], ["Zr", "1b", 0.0628, 0.5, 0.6232], ["Zr", "1b", 0.5698, 0.5, 0.1442], ["Co", "1a", 0.9247, 0, 0.3586], ["Pd", "1b", 0.6448, 0.5, 0.7708], ["P", "1a", 0.4038, 0, 0.8627], ["P", "1b", 0.138, 0.5, 0.2747]], "relaxed_in": "r²SCAN", "starting_structure": "a calculated one from the Open Quantum Materials Database"}, "ground_state": {"method": "r²SCAN", "program": "dft", "energy_above_hull_meV_per_atom": 61}, "notes_on_the_results": {"notes": ["By their coarse meshes of k-points, the list's energies can be several meV off.", "Spins are opposed in all of the Co–Co pairs at 3.69 Å and in all at 5.31 Å. The spins form alternating (110) layers, 3.0 Å apart.", "This is the lowest state found from 11 collinear starts. The list's distances and energies, per Co, are from rougher runs with fewer k-points, on the structure relaxed from parallel spins. With the two compared states relaxed and with the full k-points, this state lies 24 meV per Co below the state without moments. The list leaves out further states, from −3.6 up."]}}